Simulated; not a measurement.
{"formula": "Ir2AuB2", "space_group": "I4/mmm", "property": "Bader charges", "method": {"name": "r²SCAN, with Bader's analysis of the density", "program": "our DFT code", "known_error": "In our tests on over 100 crystals, our DFT code's and VASP's mean charges of an element differed by 0.01 e in the median, and by about 0.3 e at most, in perchlorates, where our DFT code's match a calculation with all the electrons."}, "notes": ["A Bader charge is not an oxidation state: in a salt it's usually smaller, and in an alloy it also counts how the atoms share the space.", "Our own script averages the atoms' charges, and gives any maximum of the density on a bond between two like atoms of a non-metal or metalloid to those atoms.", "Electrons between the atoms, as in an electride, count as an atom's unless the density has a maximum there.", "The values leave out spin–orbit coupling."], "structure": {"cell": {"a": 2.926, "c": 14.202}, "sites": [["Ir", "4e", 0, 0, 0.3573], ["Au", "2a", 0, 0, 0], ["B", "4d", 0, 0.5, 0.25]], "relaxed_in": "r²SCAN", "starting_structure": "a calculated one from the Alexandria database"}, "values": {"mean_charges_e": {"Ir": -0.41, "Au": -0.27, "B": 0.54}, "mean_basin_volumes_Å3": {"Ir": 16.3, "Au": 17.7, "B": 5.3}}, "ground_state": {"method": "r²SCAN", "program": "our DFT code", "energy_above_hull_meV_per_atom": 49, "magnetic_order": "none"}, "run_times": {"this_property": ["Our DFT code, r²SCAN single point with Bader charges (5 atoms, 1,600 k-points): 12 s on 4 vCPUs (AMD EPYC)."]}}